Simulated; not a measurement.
{"formula": "MgTiO3", "space_group": "R-3", "property": "the elastic constants, and the bulk, shear and Young's moduli", "method": {"name": "small strains, starting from the crystal as relaxed in revTPSS", "program": "VASP 6.6.1", "run_in": "revTPSS", "as_run": ["VASP strained the relaxed crystal, in revTPSS."], "in_general": "The cell is strained slightly along each independent direction, its atoms are relaxed, and the elastic constants are read from the stresses, in the ground state's own method and magnetic order. The moduli are Hill's means for a dense polycrystal at 0 K. They say how a perfect crystal gives at first, and nothing of when it yields or breaks. Our DFT code, VASP or ABINIT gives the forces and stresses, and our own scripts fit the constants to them. Outside our DFT code they also relax the atoms, and they correct VASP's stress for its cutoff."}, "notes": ["VASP strained the relaxed crystal, in revTPSS."], "structure": {"cell": {"a": 5.074, "c": 13.904}, "sites": [["Mg", "6c", 0, 0, 0.145], ["Ti", "6c", 0, 0, 0.3558], ["O", "18f", 0.0184, 0.3723, 0.92]], "relaxed_in": "revTPSS", "starting_structure": "a measured one from the Crystallography Open Database"}, "values": {"bulk_modulus_in_GPa": 171, "shear_modulus_in_GPa": 90, "Young's_modulus_in_GPa": 230}, "notes_on_the_results": {"notes": ["Elastic constants in GPa (atoms relaxed under strains of about 1%, x along a and y in the plane of a and b): C₁₁ = 328, C₁₂ = 140, C₁₃ = 89.9, C₃₃ = 267, C₄₄ = 81.8, C₁₄ = 13.6, C₁₅ = 5.7.", "A polycrystal, by Hill's mean: bulk modulus 171 GPa, shear modulus 90.0 GPa, Young's modulus 230 GPa, Poisson's ratio 0.28."]}, "run_times": {"this_calculation": ["The learned potential PET-OMat, finite-difference Hessian to precondition DFT's relaxation, 4 runs (10 atoms): 12 to 14 s each on 4 vCPUs (Intel Xeon), summing to 54 s.", "VASP, revTPSS relaxation in a fixed cell for the elastic constants, 4 runs (10 atoms, 6×6×6 k-mesh): from 3.4 min to 5.3 min (both of those: 3 steps) on 16 vCPUs, summing to 16 min.", "Together these used 4.4 vCPU-hours."]}}